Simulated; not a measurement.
{"formula": "RbCr2SnO8", "space_group": "C2/m", "property": "electric field gradients and quadrupole couplings", "method": {"name": "r²SCAN+U (U = 1 eV on Cr)", "program": "dft", "known_error": "In our tests on 74 crystals, none a known magnet or with a U, 83 quadrupole couplings lay typically 10% from the measured ones, but small ones can be far off, and in four salts with nearly degenerate d orbitals Fe's Mössbauer splittings were mostly 1.6 to 3 times too large."}, "notes": ["The gradients are for atoms at rest. Vzz is the tensor's principal value of largest size. A coupling is the size of eQVzz/h, for the isotope's tabulated quadrupole moment Q (Stone, IAEA, INDC(NDS)-0833, 2021). A site's number counts its element's sites in the structure's order.", "Spin–orbit coupling is left out, which can move the gradients at and beside Sn. In our tests it moved some heavy elements' by next to nothing, and Bi's in Bi₂Se₃ by over half.", "The gradients are those of the magnetic state, whose order, uneven filling of the orbitals or slight distortion can give a site a gradient or an asymmetry that the structure's symmetry forbids. Where it makes a site's atoms differ, the largest is given. An NQR line leaves out the hyperfine field of that order, which would split it.", "The remaining notes are on the crystal's structure and ground state.", "r²SCAN+U can choose the wrong magnetic order, or give one to a crystal that really has none."], "caution": "Some of these results are doubtful; see the notes after them.", "values": {"sites": {"Rb": {"Vzz_1e21_V_per_m2": -5.17, "asymmetry": 0.17, "Vzz_axis": "at 34° to its shortest bond (to O)", "isotope": "87Rb", "quadrupole_coupling_size_MHz": 16.7, "highest_NQR_line_MHz": 8.39}, "Cr": {"Vzz_1e21_V_per_m2": 4.77, "asymmetry": 0.37, "isotope": "53Cr", "quadrupole_coupling_size_MHz": 17.3, "highest_NQR_line_MHz": 8.85}, "Sn": {"Vzz_1e21_V_per_m2": 1.4, "asymmetry": 0.93}, "O1": {"Vzz_1e21_V_per_m2": 6.68, "asymmetry": 0.28, "isotope": "17O", "quadrupole_coupling_size_MHz": 4.14, "highest_NQR_line_MHz": 1.22}, "O2": {"Vzz_1e21_V_per_m2": -2.7, "asymmetry": 0.54, "isotope": "17O", "quadrupole_coupling_size_MHz": 1.67, "highest_NQR_line_MHz": 0.477}, "O3": {"Vzz_1e21_V_per_m2": 6.91, "asymmetry": 0.35, "isotope": "17O", "quadrupole_coupling_size_MHz": 4.28, "highest_NQR_line_MHz": 1.25}}}, "structure": {"cell": {"a": 8.681, "b": 5.611, "c": 8.174, "beta": 96.79}, "sites": [["Rb", "2a", 0, 0, 0], ["Cr", "4i", 0.3827, 0, 0.7021], ["Sn", "2c", 0, 0, 0.5], ["O", "4i", 0.2361, 0, 0.5484], ["O", "4i", 0.3186, 0, 0.8772], ["O", "8j", 0.0102, 0.2513, 0.3183]], "relaxed_in": "r²SCAN+U (U = 1 eV on Cr)", "starting_structure": "a calculated one from the Alexandria database"}, "ground_state": {"method": "r²SCAN+U", "program": "dft", "energy_above_hull_meV_per_atom": 81, "magnetic_order": "ferromagnetic", "kind_of_order_is_decided_in_this_method": false}, "notes_on_the_results": {"notes": ["At Cr, Sn, O1, O2 and O3, a coarser mesh of k-points may change the gradient by up to a quarter, or by 0.04 × 10²¹ V/m² where it is small.", "Where the asymmetry is near 1, Vzz's sign and axis say little.", "The remaining notes are on the crystal's structure and ground state.", "The magnetic order is undecided, since the lowest states are too close to rank with confidence.", "The electrons with a U may settle in several states, and this is the lowest that a search found in this cell.", "The ground state's Fermi level lies about 0.5 eV above a gap of about 1.9 eV, with 1 electron between them for every 12 atoms.", "The crystal comes out as a metal with its U, which suits insulators: a U favours moments, and an order of charges or orbitals that would open a gap can be missed."]}, "run_times": {"this_property": ["r²SCAN+U single point with electric field gradients, 2 runs (12 atoms, spin-polarised): 66 s (486 k-points) and 84 s (1,008 k-points) on 16 vCPUs (Intel Xeon)."]}}